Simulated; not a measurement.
{"step": "SiH3Cl* → SiH3* + Cl*", "face": "HfSi(210)", "about": "Part of a network of reactions for the thermal atomic layer deposition of HfSi on itself. The slab was cut from the crystal at rev-vdW-DF2's lattice (a = 6.878, b = 3.778, c = 5.234 Å), and is 6.0 Å thick, with its lowest 42% of atoms held and Si outermost. In rev-vdW-DF2 it had the lowest surface energy of 39 endings of 9 low-index faces that aren't polar, each in its smallest cell, at chemical potentials midway between those of the film's equilibria with its two neighbouring solids. In rev-vdW-DF2's tests of this slab with Cl, CO and an adatom, a finer k-mesh than the energies' moved an energy of adsorption by up to 0.004 eV (0.2%), a wider cell (where the site was the same) by 0.009 eV (0.5%), and more held layers by 0.07 eV (4.1%), where the percentages are of those energies' mean size.", "method": "Plane-wave PAW DFT in our DFT code. rev-vdW-DF2 made the structures and vibrations, from starts that learned potentials proposed, and r²SCAN+rVV10, optB88-vdW and RPBE are single points on those structures. optB88-vdW is close kin to rev-vdW-DF2, so their agreement shows little, and RPBE has no dispersion, so it binds large fragments too weakly. A star marks what is adsorbed. Each fragment is alone in its cell on a clean face, where a film that grows is crowded and rough. Energies are electronic, with no zero-point energy unless they say so. The slab is Hf24Si24, with its lowest 20 atoms held, in a cell of 1.07 nm² by 22.5 Å, with a dipole correction. Its k-mesh is 2×2 shifted for structures and 3×3 for energies, which are extrapolated from a Gaussian smearing of 0.2 eV. Each energy had a search for lower electronic states. rev-vdW-DF2's also tested for a magnet, and the other methods have spin only where it found one. Wavenumbers are with the slab held still, so by the reduced mass the stretch of a bond to one of its atoms is too low, by up to about half where that atom is much the lighter. Reactants and products are each at their lowest found, and apart, from runs that aren't among those timed here. For a metal complex that any cycle doses, a whole silane, H2, O2, O3 and N2O, that is only among the forms in which it lands from the gas. Free molecules and solids were relaxed in rev-vdW-DF2 too, in cells and meshes of their own, and each method has one cutoff for them and the slab. Atoms count as bonded within 1.22 times the sum of their covalent radii plus 0.1 Å, and hollows of different stacking aren't told apart.", "search": "The learned potential PET-MAD began 18 scans and 40 guesses with the bonds half made, and refined the lowest, which it also tried at 24 other places. Another learned potential climbed from 32 copies of the lowest tops. DFT tried 4 of the lowest paths, and a lower one may exist. Moves between sites and conformers are taken to be faster than the step. One calculator jumped between all these structures, which is the likely cause of any warning on its trajectory's energy.", "known_errors": ["Against 15 barriers of small molecules on Ru, Rh, Ir and NiAl, derived from measurements (three are those of functionals that match molecular beams, one of them RPBE), the mean absolute error was 0.41 eV (46% of the mean size) in rev-vdW-DF2, 0.50 (55%) in r²SCAN+rVV10, 0.35 (39%) in optB88-vdW and 0.16 (18%) in RPBE. On average rev-vdW-DF2 put the 7 from the gas 0.56 eV (77%) too low, the 5 splittings on the surface 0.29 eV (31%) too low and the 3 recombinations 0.28 eV (22%) too high. In rev-vdW-DF2, 29 differences between them of over 0.2 eV (0.87 on average) were 58% off, and 86% had the right sign. So rev-vdW-DF2 missed our pass mark (0.2 eV and 25%, with differences under 50% off and 85% right in sign). RPBE met it. Trends between faces are barely tested. No measured case had a halogen, a precursor or a large ligand, or was on Mo or a silicide.", "A random 162 steps were searched again on PET-MAD alone, about three times as hard and from another seed. In rev-vdW-DF2 its top was over 0.1 eV lower (about 14% of a typical barrier) in 24, and that much higher in 11. Only 10 of the lower ones were converged saddles that lead to the products, and those were at most 0.5 eV lower.", "As a test of the program alone, VASP made r²SCAN+rVV10 single points on the same structures for 1099 steps of smaller fragments without spin. Its barriers differed from our DFT code's by a mean 0.004 eV (0.6% of their mean size), and by at most 0.03."], "outcome": "The top is a saddle that was converged on DFT's forces, with a negative curvature along its mode. DFT relaxations from its two sides gave the structures before and after it. Those could stop at 0.05 eV/Å, so either may be a shelf and no true minimum.", "top_above_the_reactants_eV": {"rev-vdW-DF2": 0.02, "r²SCAN+rVV10": 0.03, "optB88-vdW": 0.02, "RPBE": 0.03, "range": "0.01 eV, of values near zero (0.01 eV without RPBE)"}, "top_above_the_free_molecule_eV": {"rev-vdW-DF2": -1.56, "r²SCAN+rVV10": -1.63, "optB88-vdW": -1.47, "RPBE": -0.65, "range": "0.98 eV, 74% of their mean size (0.16 eV without RPBE)", "signs": "agree"}, "reaction_energy_eV": {"rev-vdW-DF2": -0.42, "r²SCAN+rVV10": -0.46, "optB88-vdW": -0.48, "RPBE": -0.52, "range": "0.10 eV, 21% of their mean size (0.06 eV without RPBE)", "signs": "agree"}, "rates": {"about": "By transition-state theory, at kT/h over the highest in free energy of the top and the two sides, with no tunnelling, diffusion or count of equivalent paths. Where two fragments meet, a constant is per site, and is to be multiplied by both coverages. The adsorbate's atoms vibrate harmonically on a rigid slab, with imaginary modes and those under 50 cm⁻¹ raised to that, which understates the entropy of what is loosely bound.", "°C": [200, 300, 400], "forward": {"rev-vdW-DF2_zero_point_change_to_the_top_eV": -0.02, "rev-vdW-DF2_prefactor_over_the_top_at_300_°C_per_s": "3.9e+12", "log10_rate_constant_per_s": {"rev-vdW-DF2": [12.5, 12.5, 12.6], "r²SCAN+rVV10": [12.4, 12.5, 12.5], "optB88-vdW": [12.5, 12.6, 12.6], "RPBE": [12.4, 12.5, 12.5], "range": [0.1, 0.1, 0.1], "range_without_RPBE": [0.1, 0.1, 0.1]}}, "backward": {"rev-vdW-DF2_zero_point_change_to_the_top_eV": 0.0, "rev-vdW-DF2_prefactor_over_the_top_at_300_°C_per_s": "1.6e+12", "log10_rate_constant_per_s": {"rev-vdW-DF2": [7.5, 8.3, 8.9], "r²SCAN+rVV10": [7.0, 7.9, 8.5], "optB88-vdW": [6.9, 7.9, 8.5], "RPBE": [6.4, 7.4, 8.1], "range": [1.1, 0.9, 0.8], "range_without_RPBE": [0.6, 0.4, 0.4]}}, "from_the_gas": {"about": "Of an ideal gas that is trapped at every collision, and then either leaves or takes this step, on 15 sites a nm².", "collisions_per_site_and_s_at_10_Pa": [9900.0, 9000.0, 8300.0], "log10_chance_per_collision": {"rev-vdW-DF2": [0.0, 0.0, 0.0], "r²SCAN+rVV10": [0.0, 0.0, 0.0], "optB88-vdW": [0.0, 0.0, 0.0], "RPBE": [0.0, 0.0, -0.1], "range": [0.0, 0.0, 0.1], "range_without_RPBE": [0.0, 0.0, 0.0]}}}, "in_rev-vdW-DF2": {"apart": {"SiH3Cl*": "Si to 2 Hf and 1 Si; H to 1 Hf (×2); Cl to 1 Hf", "Cl*": "Cl to 1 Hf", "SiH3*": "Si to 2 Hf and 1 Si; H to 1 Hf (×2)"}, "along_the_path": {"before": {"eV_against_the_top_on_the_structures_mesh": -0.02, "parting_Si1–Cl5_Å": 2.31, "bonded": "Si to 2 Hf and 1 Si; H to 1 Hf (×2); Cl to 1 Hf"}, "top": {"eV_against_the_top_on_the_structures_mesh": 0.0, "parting_Si1–Cl5_Å": 2.56, "bonded": "Si to 2 Hf and 1 Si; H to 1 Hf (×2); Cl to 1 Hf"}, "after": {"eV_against_the_top_on_the_structures_mesh": -0.42, "parting_Si1–Cl5_Å": 4.17, "bonded": "Si to 2 Hf and 1 Si; H to 1 Hf (×2); Cl to 1 Hf"}}, "at_the_top": {"bonds_to_the_slab_Å": {"Si1–Hf(s)": [2.64, 2.77], "Si1–Si(s)": [2.69], "H2–Hf(s)": [1.96], "H4–Hf(s)": [2.05], "Cl5–Hf(s)": [2.61]}, "own_bonds_Å": {"Si1–H2": 1.64, "Si1–H3": 1.49, "Si1–H4": 1.64, "Si1–Cl5": 2.56}, "bader_charge_e": -0.89, "bader_charges_e": {"Si1": 1.62, "H2": -0.6, "H3": -0.62, "H4": -0.62, "Cl5": -0.67}, "work_function_eV": {"clean": 4.4, "with_it": 4.63}, "d_band_centre_of_the_bonded_atoms_when_clean_eV": 1.4, "largest_move_of_a_slab_atom_Å": 0.24, "wavenumbers_cm-1": "113i 97 114 203 214 299 495 538 597 712 1219 1349 1375 1437 2170", "structure_Å": "Si1 0.00 0.00 1.47; H2 1.49 -0.53 1.06; H3 0.33 0.43 2.86; H4 -1.62 0.22 1.53; Cl5 -0.16 -2.49 2.08; Hf(s) 1.17 -0.36 -0.86; Hf(s) -1.83 1.00 -0.35; Si(s) 0.54 2.20 0.03; Hf(s) 0.47 -3.58 -0.20"}}, "doubts": ["Some of these results are doubtful; see the notes after them."], "notes_on_the_results": {"doubts": ["On PET-MAD the molecule broke as it landed in 13 of 40 tries, so it probably also has a faster way to split than this one."]}, "run_times": ["a search for a fragment's poses with the learned potential PET-MAD (53 atoms): 157 s on 16 vCPUs (AMD EPYC).", "a search for a step's saddles with the learned potential PET-MAD (53 atoms): 449 s on 16 vCPUs (AMD EPYC).", "rev-vdW-DF2 search for a saddle and its ends in our DFT code, with the learned potential PET-MAD choosing the steps, 2 runs (53 atoms): 759 to 1,445 s each on 16 vCPUs (Intel Xeon).", "rev-vdW-DF2 relaxation of a slab in our DFT code (48 atoms): 69 s on 16 vCPUs (Intel Xeon).", "rev-vdW-DF2 single point on a slab in our DFT code, with a search for lower electronic states, 3 runs (48 to 53 atoms): 25 to 291 s each on 16 vCPUs (Intel Xeon).", "r²SCAN+rVV10 single point on a slab in our DFT code, with a search for lower electronic states, 2 runs (48 to 53 atoms): 90 to 541 s each on 16 vCPUs (AMD EPYC, Intel Xeon).", "optB88-vdW single point on a slab in our DFT code, with a search for lower electronic states, 2 runs (48 to 53 atoms): 42 to 50 s each on 16 vCPUs (AMD EPYC).", "RPBE single point on a slab in our DFT code, with a search for lower electronic states, 2 runs (48 to 53 atoms): 24 to 37 s each on 16 vCPUs (AMD EPYC).", "searches for saddles and their ends with a learned potential, and not DFT (53 atoms): 5 s on one shared H100.", "rev-vdW-DF2 force constants of an adsorbate by finite differences in our DFT code (53 atoms): 341 s on 16 vCPUs (AMD EPYC)."]}